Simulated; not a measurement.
{"formula": "BaMgZn2Ge2", "space_group": "P-3m1", "property": "plasma frequency and Fermi velocity", "method": {"name": "r²SCAN", "program": "The DFT code and BoltzTraP2 26.3.1", "known_error": "In our tests on 28 metals, its plasma frequencies missed the measured ones by 13% in the median and were mostly too high, most of all in the magnets Fe and FeSn, at 1.7 and 2.6 times the measured."}, "notes": ["BoltzTraP2 interpolated the bands from 1344 irreducible k-points. The sums over the Fermi surface are at 300 K, without spin–orbit coupling. The plasma frequency is Drude's, unscreened. All electrons are taken to have one mean free path λ, which isn't calculated. Correlations that make electrons heavier are left out."], "structure": {"cell": {"a": 4.329, "c": 8.116}, "sites": [["Ba", "1a", 0, 0, 0], ["Mg", "1b", 0, 0, 0.5], ["Zn", "2d", "1/3", "2/3", 0.3294], ["Ge", "2d", "1/3", "2/3", 0.721]], "relaxed_in": "r²SCAN", "starting_structure": "a calculated one from the Alexandria database"}, "values": {"plasma_frequency_eV": 2.25, "rms_fermi_velocity_1e5_m_per_s": 5.25, "resistivity_times_mean_free_path_1e-16_ohm_m2": 54.2, "lowest_plasma_frequency_eV": 1.73, "highest_plasma_frequency_eV": 2.48, "resistivity_times_mean_free_path_along_best_axis_1e-16_ohm_m2": 46.3, "resistivity_times_mean_free_path_along_worst_axis_1e-16_ohm_m2": 82.2}, "ground_state": {"method": "r²SCAN", "program": "dft", "energy_above_hull_meV_per_atom": 49, "magnetic_order": "none"}, "notes_on_the_results": {"notes": ["The plasma frequency is 2.48 eV in the ab plane and 1.73 along c, with a root mean square of 2.25. On their own k-mesh, these sums have 0.16 states per eV and atom at the Fermi level.", "The resistivity times λ is 46.3 × 10⁻¹⁶ Ω m² in the ab plane and 82.2 along c, with a harmonic mean of 54.2."]}, "run_times": {"this_property": ["r²SCAN single point with band energies, 2 runs (6 atoms, 405 k-points): 14 s (bands at 84 k-points) and 14 s (bands at 192 k-points) on 4 vCPUs (AMD EPYC).", "r²SCAN single point with band energies, 5 runs (6 atoms, 405 k-points): from 8 s (bands at 320 k-points) to 19 s (bands at 1,344 k-points) on 16 vCPUs (AMD EPYC), summing to 52 s.", "BoltzTraP2, band interpolation and Boltzmann transport, 4 runs (6 atoms, 6 bands): from 5 s (84 irreducible k-points) to 14 s (1,344 irreducible k-points) on 4 vCPUs (AMD EPYC), summing to 36 s.", "Together these used 18 vCPU-minutes."]}}